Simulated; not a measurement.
{"formula": "WCo7", "space_group": "P-6m2", "property": "surface energy and work function", "of": {"face": "(1 0 -1 0)", "terminations": ["2 Co, with WCo at 0.75 Å beneath it as cut", "2 Co, with 2 Co at 0.70 Å and WCo at 2.17 Å beneath it as cut"]}, "method": {"name": "r²SCAN on a slab", "program": "dft", "known_error": "In our r²SCAN tests on four faces of Fe and Ni, work functions were 0.25 to 1.0 eV too low, and Fe's mean surface energy matched measurement; other magnets' are untested."}, "notes": ["The slab was started in the crystal's magnetic order, and no other was tried at the face.", "The surface stress is rough: in our test on one face of a metal, it went from 0.8 to 1.9 N/m with the mesh and the thickness.", "The moments are sizes, for each element's outermost atoms, however deep those lie. Each is within a sphere whose radius is about 0.4 of its atom's shortest bond, so a change in that bond at the face changes the value by that alone.", "The cut breaks 49.1 Co–Co (2.43 to 2.53 Å) and 9.8 W–Co (2.51 Å) bonds per nm², for the two new faces together.", "The slab's two sides differ, so its energy and stress are their means, and any pair of numbers is in the order of the terminations.", "The slab is bare and stoichiometric. A learned potential (PET-OMat) chose its cut and starting positions, from which r²SCAN relaxed it, with its middle held. A reconstruction may have been missed, and no other thickness was tried.", "The values leave out spin–orbit coupling.", "The remaining notes are on the crystal's structure and ground state.", "r²SCAN puts the magnetic metals Cr, Fe and Co too low in energy beside many of their compounds, so one that has been made can seem unstable, most of all where that element is among its competing phases.", "r²SCAN can give a metal moments that are too large, or that the real one lacks, and can choose the wrong order."], "structure": {"cell": {"a": 5.03, "c": 4.048}, "sites": [["W", "1a", 0, 0, 0], ["Co", "1d", "1/3", "2/3", 0.5], ["Co", "3j", 0.4991, 0.5009, 0], ["Co", "3k", 0.8277, 0.1723, 0.5]], "relaxed_in": "r²SCAN", "starting_structure": "an ordered model of a disordered alloy, made by putting other elements into a structure from the Materials Project or the Crystallography Open Database and relaxing it with the learned potential PET-OMat", "slab": {"atoms": 24, "thickness_A": 13.1, "surface_cell": {"a": 4.05, "b": 5.03, "gamma": 90.0}}}, "values": {"mean_surface_energy_J_per_m2": 2.44, "work_function_eV": [4.98, 4.63], "mean_tensile_surface_stress_averaged_over_directions_N_per_m": 1.9, "outer_atoms_move_out_from_slab_middle_A": [{"Co": -0.08}, {"Co": -0.03}], "moment_within_spheres_of_topmost_atoms_μB": [{"Co": 1.63, "W": 0.55}, {"Co": 1.84, "W": 0.35}], "their_moment_within_spheres_in_the_crystal_μB": [{"Co": 1.33, "W": 0.49}, {"Co": 1.42, "W": 0.49}]}, "ground_state": {"method": "r²SCAN", "program": "dft", "energy_above_hull_meV_per_atom": 161, "magnetic_order": "ferromagnetic"}, "notes_on_the_results": {"notes": ["Another cut of this face gives 2.52 J/m², as the mean of its two sides."]}, "run_times": {"this_property": ["The learned potential PET-OMat, first guess at the structure, which DFT may not use (8 atoms): 9 s on 4 vCPUs (AMD EPYC).", "The learned potential PET-OMat, screening and relaxations of candidate slabs, 3 runs (at most 96 atoms): from 42 s (1 face) to 88 s (12 faces) on 16 vCPUs, summing to 3.1 min.", "r²SCAN relaxation in a fixed cell, 5 runs (spin-polarised, cell with vacuum): from 46 s (24 atoms, 64 k-points, 5 steps) to 3.9 min (32 atoms, 64 k-points, 6 steps) on 16 vCPUs (AMD EPYC), summing to 9.8 min.", "r²SCAN single point, 8 runs (spin-polarised): from 18 s (8 atoms, 2,057 k-points) to 3.5 min (32 atoms, 121 k-points, cell with vacuum) on 16 vCPUs (AMD EPYC), summing to 12 min.", "Together these used 6.7 vCPU-hours.", "These runs were for 5 cuts of its faces together."]}}